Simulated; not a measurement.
{"formula": "CsCuCdO2", "space_group": "P2/c", "property": "orbital make-up of the electronic states", "method": {"name": "r²SCAN, with Löwdin's projections of the states", "program": "our DFT code", "known_error": "In our tests on 61 crystals, our DFT code and VASP agreed within 0.05 eV on a centre and 1 point on a share nine times in ten, but another choice of orbitals often changes a share by 10 to 60% of itself, and typically moves a centre by 0.1 eV, or by 0.3 for an early metal's d and 0.7 for a metal's p."}, "notes": ["Our DFT code projects the states on free atoms' orbitals, made orthogonal by Löwdin's method, and our own script averages over energy, so counts and shares are approximate.", "A shell's centre is the mean energy of the middle 80% of its filled states, over all its element's atoms, and its marks are the means around their 10% and 90% points. Its count includes its share of the bonds, so a formally empty shell has one too.", "What a shell has below the lowest energy that is counted, as in the 2s bands of N, O and F, is left out, so its count can be short.", "In our tests against measurement (in arXiv:1505.05245 and arXiv:2007.11150), r²SCAN put the d states of Zn and Cd 1.6 to 3.2 eV too high.", "Energies are from the valence-band top, and states are counted down to −12 eV, or −17 for Cs 5p and Cd 4d. A shell may have gaps between its marks, so its centre is a mean and needn't be a level. Weight in a distant band can pull a mark far out, and the centre too.", "The shares of the highest filled and the lowest empty state are means over any states that are degenerate with them. Those within 0.3 eV can differ, since a flatter band nearby can outweigh that state.", "The empty d shell of Cs isn't projected on, so the other atoms' shares take in part of that weight.", "These states are calculated without spin–orbit coupling, which would split Cs 5p.", "The remaining notes are on the crystal's structure and ground state.", "r²SCAN binds monovalent Cu in oxides too weakly against divalent Cu and the metal, by about 0.1 eV for each Cu atom in our test against measurement. So it makes Cu₂O unstable against CuO and Cu, though the real one is stable.", "r²SCAN puts Cu's and Ag's filled d levels too high, so such a compound's gap is typically 0.8 to 1.5 eV too narrow, and can close."], "caution": "Some of these results are doubtful; see the notes after them.", "values": {"filled_shells": {"Cs 5p": {"electrons_per_atom": 5.9, "centre_eV": -8.37, "lower_mark_eV": -8.9, "upper_mark_eV": -7.6}, "Cu 3d": {"electrons_per_atom": 9.5, "centre_eV": -1.64, "lower_mark_eV": -3.7, "upper_mark_eV": -0.4}, "Cd 4d": {"electrons_per_atom": 9.9, "centre_eV": -7.69, "lower_mark_eV": -8.1, "upper_mark_eV": -6.6}, "O 2p": {"electrons_per_atom": 5.2, "centre_eV": -2.77, "lower_mark_eV": -5.1, "upper_mark_eV": -0.5}}, "shares_within_0.3_eV_of_the_valence_band_top_percent": {"Cu 3d": 48, "O 2p": 43, "Cd 4d": 2, "the rest": 7}, "shares_within_0.3_eV_of_the_conduction_band_bottom_percent": {"Cu 3d": 22, "O 2p": 19, "the rest": 59}, "shares_of_the_highest_filled_state_percent": {"Cu 3d": 53, "O 2p": 34, "Cd 4d": 2, "the rest": 11}, "shares_of_the_lowest_empty_state_percent": {"Cu 3d": 28, "O 2p": 14, "the rest": 57}}, "structure": {"cell": {"a": 6.667, "b": 4.732, "c": 6.463, "beta": 104.16}, "sites": [["Cs", "2e", 0, 0.2701, 0.25], ["Cu", "2b", 0.5, 0.5, 0], ["Cd", "2f", 0.5, 0.9794, 0.25], ["O", "4g", 0.3125, 0.2141, 0.9618]], "relaxed_in": "r²SCAN", "starting_structure": "a calculated one from the Alexandria database"}, "ground_state": {"method": "r²SCAN", "program": "our DFT code", "energy_above_hull_meV_per_atom": 46, "magnetic_order": "none"}, "notes_on_the_results": {"notes": ["The highest energy at which Cs 5p holds most of the states is −8.03 eV, with no empty range between that and the next filled states.", "The rest of the states lies in shells that aren't named, such as most elements' outer s, or in no orbital, as between the atoms. At the conduction-band bottom it is so large that the named shells are a poor description. Most metals' empty p shells aren't projected on, so their neighbours' counts and shares take in part of that weight."]}, "run_times": {"this_property": ["Our DFT code, r²SCAN single point with density of states (10 atoms, 96 k-points, 972-point k-mesh for the density of states): 24 s on 16 vCPUs (Intel Xeon)."]}}